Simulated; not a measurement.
{"formula": "Ge2ICl3", "space_group": "C2/m", "property": "orbital make-up of the electronic states", "method": {"name": "r²SCAN+rVV10, with Löwdin's projections of the states", "program": "our DFT code", "known_error": "In our tests on 61 crystals, our DFT code and VASP agreed within 0.05 eV on a centre and 1 point on a share nine times in ten, but another choice of orbitals often changes a share by 10 to 60% of itself, and typically moves a centre by 0.1 eV, or by 0.3 for an early metal's d and 0.7 for a metal's p."}, "notes": ["Our DFT code projects the states on free atoms' orbitals, made orthogonal by Löwdin's method, and our own script averages over energy, so counts and shares are approximate.", "A shell's centre is the mean energy of the middle 80% of its filled states, over all its element's atoms, and its marks are the means around their 10% and 90% points. Its count includes its share of the bonds, so a formally empty shell has one too.", "Energies are from the valence-band top, and states are counted down to −17 eV. A shell may have gaps between its marks, so its centre is a mean and needn't be a level. Weight in a distant band can pull a mark far out, and the centre too.", "The shares of the highest filled and the lowest empty state are means over any states that are degenerate with them. Those within 0.3 eV can differ, since a flatter band nearby can outweigh that state.", "The rest of the states lies in shells that aren't named, such as most elements' outer s, or in no orbital, as between the atoms.", "These states are calculated without spin–orbit coupling, which would split I 5p.", "The remaining notes are on the crystal's structure and ground state.", "The gap of a halide in r²SCAN+rVV10 is typically 25 to 35% too narrow, by our tests."], "caution": "The crystal's structure or ground state is in some doubt; see the notes after the results.", "values": {"filled_shells": {"Ge 4s": {"electrons_per_atom": 1.9, "centre_eV": -5.94, "lower_mark_eV": -9.7, "upper_mark_eV": -0.5}, "Ge 4p": {"electrons_per_atom": 1.6, "centre_eV": null, "lower_mark_eV": null, "upper_mark_eV": -1.3}, "I 5p": {"electrons_per_atom": 5.1, "centre_eV": -1.73, "lower_mark_eV": -4.2, "upper_mark_eV": -0.3}, "Cl 3p": {"electrons_per_atom": 5.3, "centre_eV": -2.79, "lower_mark_eV": -5.1, "upper_mark_eV": -1.2}}, "shares_within_0.3_eV_of_the_valence_band_top_percent": {"I 5p": 42, "Cl 3p": 29, "Ge 4s": 20, "Ge 4p": 7, "the rest": 1}, "shares_within_0.3_eV_of_the_conduction_band_bottom_percent": {"Ge 4p": 79, "Cl 3p": 5, "I 5p": 1, "Ge 4s": 1, "the rest": 14}, "shares_of_the_highest_filled_state_percent": {"I 5p": 57, "Ge 4s": 17, "Cl 3p": 16, "Ge 4p": 9, "the rest": 1}, "shares_of_the_lowest_empty_state_percent": {"Ge 4p": 79, "Cl 3p": 2, "Ge 4s": 1, "I 5p": 1, "the rest": 16}}, "structure": {"cell": {"a": 17.496, "b": 3.964, "c": 15.041, "beta": 136.38}, "sites": [["Ge", "4i", 0.2556, 0, 0.3893], ["Ge", "4i", 0.2208, 0, 0.8654], ["I", "4i", 0.3765, 0, 0.8069], ["Cl", "4i", 0.1316, 0, 0.9312], ["Cl", "4i", 0.1336, 0, 0.4074], ["Cl", "4i", 0.3924, 0, 0.2881]], "relaxed_in": "r²SCAN+rVV10", "starting_structure": "a calculated one from the Alexandria database"}, "ground_state": {"method": "r²SCAN+rVV10", "program": "our DFT code", "energy_above_hull_meV_per_atom": 62, "magnetic_order": "none"}, "notes_on_the_results": {"notes": ["Part of Ge 4p lies far down, among the s bands, which pull its lower mark down to −14.4 eV, and can pull its centre too, which comes out at −4.41 eV, so neither is given as a value.", "The remaining notes are on the crystal's structure and ground state.", "The crystal's relaxation moved far from the starting structure."]}, "run_times": {"this_property": ["Our DFT code, r²SCAN+rVV10 single point with density of states (12 atoms, 7×7×7 k-mesh, 15×15×15 k-mesh for the density of states): 2.7 min on 16 vCPUs (Intel Xeon)."]}}